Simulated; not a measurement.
{"formula": "Tl2UGeS4", "space_group": "P2/m", "property": "altermagnetism and spin splitting", "method": {"name": "r²SCAN+rVV10", "program": "dft", "known_error": "Its classing of a given order agreed with a second analysis for all 137 antiferromagnets in our tests, so it is as sure as the calculated order and structure."}, "notes": ["These values belong to the calculated collinear order, which may well not be the real one, and another order would have others.", "The values leave out spin–orbit coupling.", "The remaining notes are on the crystal's structure and ground state.", "A partly filled 5f shell has several states in r²SCAN, and a calculation can end in one that is up to 0.1 eV per atom above the lowest, with another gap and another ranking of the magnetic orders.", "The moments on uranium are the spins alone, without the orbital moment, which opposes the spin and is usually as large or larger. The real moments on uranium, and their order, may be quite different, or they may vanish.", "r²SCAN puts the filled 5f levels of uranium too high and the empty ones too low, so the real gap may be much wider than r²SCAN's. The ground state leaves out spin–orbit coupling, which may narrow or close its gap.", "r²SCAN+rVV10 can choose the wrong magnetic order, or give one to a crystal that really has none."], "caution": "The crystal's structure or ground state is in some doubt; see the notes after the results.", "values": {"is_altermagnet": false, "largest_spin_moment_within_a_sphere_μB": 1.89}, "structure": {"cell": {"a": 6.888, "b": 4.029, "c": 7.647, "beta": 107.22}, "sites": [["Tl", "1a", 0, 0, 0], ["Tl", "1e", 0.5, 0.5, 0], ["U", "1f", 0, 0.5, 0.5], ["Ge", "1g", 0.5, 0, 0.5], ["S", "2m", 0.2327, 0, 0.6979], ["S", "2n", 0.2617, 0.5, 0.3053]], "relaxed_in": "r²SCAN+rVV10", "starting_structure": "a calculated one from the Alexandria database"}, "ground_state": {"method": "r²SCAN+rVV10", "program": "dft", "energy_above_hull_meV_per_atom": 58, "magnetic_order": "antiferromagnetic", "kind_of_order_is_decided_in_this_method": false}, "notes_on_the_results": {"notes": ["In the calculated order, spins are parallel out to 4.03 Å, and opposed in all of the U–U pairs at 6.89 Å and in none at 7.65 Å. The real crystal's pattern can be another.", "It isn't an altermagnet, since a translation takes one spin's atoms to the other's, which makes the two spins' bands the same at every k-point. None of the orders that were searched is one.", "The remaining notes are on the crystal's structure and ground state.", "The magnetic order is undecided, since the lowest states are too close to rank with confidence.", "The gap depends on the order: in r²SCAN+rVV10 and on the same k-points, another state, with a net moment of 2.0 μB per formula unit, has a gap that is 0.06 eV narrower."]}}